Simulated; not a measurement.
{"material": "amorphous H₃₂N₃₁B₂₂Si₁₅ at 2.492 g/cm³", "nominal_atomic_percent": {"B": 22.0, "H": 32.0, "N": 31.0, "Si": 15.0}, "how_its_cells_were_made": "Learned potentials (NEPs) cooled 6 melts of about 130 atoms (starting temperature 3600 to 3900 K) at 7.8 to 33 K/ps, at the stated density. Of several coolings of each, the amorphous one of lowest energy was annealed by the learned potential PET-MAD. The amorphous ones were 6 from the NEP fitted to PBEsol. VASP, in r²SCAN+rVV10 without spin, then relaxed each glass's atoms at 0 K. Springs hindered gas molecules from forming while it was hot. The density is an input. So fast a quench leaves far more dangling bonds than a real film has, and the composition may really crystallise or unmix.", "cell": "Number 2 of 6. One cell's values scatter about the glass's.", "atoms_in_the_cell": {"B": 28, "H": 41, "N": 39, "Si": 19}, "structure": {"method": "A learned potential's quench, last relaxed in r²SCAN+rVV10 by our DFT code.", "cubic_cell_side_angstrom": 9.826, "positions_angstrom": {"B": [[8.61, 1.64, 3.46], [0.72, 3.73, 0.62], [1.14, 4.92, 3.47], [2.34, 6.71, 2.19], [6.0, 5.29, 4.02], [4.26, 1.46, 1.72], [8.8, 8.27, 7.36], [6.21, 2.38, 3.18], [0.42, 3.83, 5.63], [2.95, 2.81, 9.8], [2.34, 0.59, 0.22], [7.11, 5.28, 1.96], [3.74, 8.61, 1.45], [3.43, 5.61, 4.08], [0.09, 0.67, 7.85], [4.8, 6.38, 1.98], [8.56, 9.4, 2.96], [6.07, 8.17, 2.68], [5.88, 1.52, 6.23], [9.78, 1.4, 1.27], [7.62, 3.44, 4.93], [8.31, 2.37, 6.66], [1.2, 9.19, 3.9], [5.32, 2.45, 9.46], [1.65, 3.68, 8.01], [5.67, 4.6, 0.16], [7.26, 0.0, 5.16], [4.16, 4.09, 7.82]], "H": [[0.89, 3.83, 3.05], [3.87, 3.65, 2.99], [8.92, 7.24, 4.43], [0.1, 0.13, 8.93], [4.36, 0.15, 0.1], [2.97, 1.45, 6.58], [2.48, 1.64, 9.37], [5.47, 8.4, 8.79], [4.46, 3.61, 6.74], [4.0, 8.33, 4.08], [3.56, 2.92, 4.78], [2.85, 8.88, 6.08], [8.92, 6.32, 8.05], [3.78, 7.66, 9.21], [6.16, 7.36, 6.72], [6.37, 7.25, 0.2], [2.16, 5.94, 9.52], [0.82, 3.03, 8.56], [3.56, 9.33, 7.64], [6.52, 5.37, 6.93], [2.25, 9.68, 9.11], [1.4, 3.19, 5.4], [1.1, 1.32, 7.69], [8.62, 5.89, 6.29], [2.4, 4.65, 3.94], [1.88, 0.23, 3.41], [3.52, 1.63, 2.64], [8.18, 7.65, 6.56], [0.72, 1.55, 5.59], [6.39, 0.96, 5.11], [5.56, 0.52, 3.05], [7.58, 9.61, 6.26], [9.78, 7.69, 3.18], [7.09, 7.16, 4.92], [8.86, 4.57, 2.56], [1.85, 7.96, 8.37], [9.71, 2.12, 3.61], [4.78, 1.71, 8.71], [6.9, 6.27, 8.81], [3.83, 0.59, 4.54], [5.35, 3.1, 3.53]], "N": [[2.1, 3.53, 0.99], [7.22, 4.84, 4.64], [6.82, 2.72, 6.35], [4.73, 5.31, 4.75], [0.96, 4.68, 7.15], [5.74, 1.2, 2.3], [0.12, 8.66, 2.93], [5.96, 0.56, 7.38], [6.77, 1.94, 9.79], [8.12, 3.97, 8.42], [0.41, 5.16, 4.77], [2.79, 6.5, 5.22], [9.63, 7.7, 0.55], [8.47, 0.3, 4.34], [7.19, 6.82, 9.61], [0.02, 9.32, 6.81], [2.44, 7.97, 1.51], [5.46, 3.85, 8.72], [6.01, 5.84, 2.69], [7.3, 8.79, 2.37], [8.63, 0.89, 2.06], [8.92, 3.24, 5.73], [4.28, 2.67, 0.75], [4.01, 5.62, 7.65], [9.5, 2.74, 0.77], [3.5, 6.0, 2.65], [7.47, 2.54, 3.71], [4.56, 5.45, 0.62], [3.74, 0.22, 0.91], [6.83, 4.32, 0.94], [5.28, 7.73, 6.31], [0.21, 5.01, 0.11], [1.12, 6.07, 2.49], [7.47, 9.47, 9.66], [1.11, 0.58, 1.08], [8.48, 5.52, 2.4], [8.62, 1.43, 7.65], [4.94, 7.9, 1.75], [2.95, 3.49, 8.44]], "Si": [[7.11, 0.43, 1.29], [4.99, 9.04, 7.58], [8.35, 8.08, 9.24], [6.7, 4.03, 7.49], [8.57, 5.87, 4.8], [3.98, 1.72, 5.52], [4.3, 6.23, 6.13], [0.19, 0.26, 5.25], [0.88, 8.74, 1.37], [7.26, 0.81, 8.47], [6.15, 8.28, 4.67], [3.54, 6.23, 9.17], [3.55, 4.16, 1.68], [7.93, 3.24, 0.15], [0.84, 7.85, 7.32], [2.66, 8.29, 4.75], [1.28, 6.05, 6.04], [9.44, 5.02, 8.34], [9.68, 6.16, 1.31]]}}, "density": {"method": "It's an input.", "g_per_cm3": 2.49}, "pressure": {"method": "The static pressure at that density, in r²SCAN+rVV10 by our DFT code.", "known_error": "It was within 1.5 GPa of VASP's in 19 films. It depends on the quench, and isn't a prediction of a deposited film's stress.", "gpa": 9.9}, "thermal_conductivity": {"method": "Calculated by the harmonic theory of Allen and Feldman, in r²SCAN+rVV10 without spin, by our plane-wave PAW DFT code. That relaxed the cell's atoms again at its volume, to 0.003 eV/Å, and found its force constants by perturbation theory, at 500 eV and the k-point (¼, ¼, ¼). They were interpolated to 4×4×4 wavevectors, with the long-ranged forces of the Born charges. A mode's diffusivity sums its couplings to the others by the heat flux, and we gave that sum's delta function a Gaussian's standard deviation of 2.1 meV, which is four spacings of the lower half of the modes. The modes have Bose–Einstein statistics, and the structure is frozen at every temperature. Anharmonicity, the long free paths of sound waves, any electrons' heat and a film's interfaces are left out.", "known_error": "It failed its check, and can read far too low. For 17 films of silicon nitride, silicon and carbon at room temperature, it gave a median 0.7 of the measured value, and 0.4 to 1.0 for eight in ten. It told them apart no better than one constant does. Hydrogenated silicon came out at a third of the measured value, and a bulk diamond-like carbon at under a tenth. Three carbon films read 0.8 to 1.5 at room temperature, and 0.4 to 0.9 at 100 K.", "cautions": ["Some of these results are doubtful; see the notes after them."], "at_300_k_w_per_m_k": 1.15, "along_x_y_and_z_at_300_k_w_per_m_k": [1.3, 1.08, 1.06], "by_temperature_w_per_m_k": {"100 K": 0.405, "150 K": 0.652, "200 K": 0.854, "250 K": 1.02, "300 K": 1.15, "400 K": 1.33, "500 K": 1.45, "600 K": 1.53}, "notes_on_the_results": {"cautions": ["In this cell, halving or doubling the Gaussian changes the value at 100 K by 14%."]}}, "dielectric_response": {"method": "Perturbation theory in r²SCAN+rVV10 by our DFT code, on a shifted 2×2×2 mesh, with the ions' part from the harmonic modes at Γ. One soft mode can dominate that part in a cell.", "known_error": "These weren't checked against measurements, and defect levels in a quenched cell's gap can inflate them. In 16 cells the electronic constant was a median 7% above that of a method in VASP, and the static one 11%.", "electronic_dielectric_constant": 4.65, "static_dielectric_constant": 8.71, "mean_born_charges_e": {"B": 1.69, "H": -0.28, "N": -2.26, "Si": 2.76}}, "run_times": ["r²SCAN+rVV10 relaxation, perturbation theory with a field and Allen–Feldman sums in our DFT code (127 atoms): 414 s on 16 vCPUs (AMD EPYC)."]}